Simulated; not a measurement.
{"formula": "Cs2SnS14", "space_group": "P2_1/c", "property": "refractive index and optical absorption", "method": {"name": "r²SCAN+rVV10 by independent particles, moved to HSE06's gap, without excitons, local fields, phonons or spin–orbit coupling", "program": "dft", "known_error": "In our tests on 54 crystals with direct gaps over 1.2 eV, it missed the refractive index measured below the gap by 3% on average, while Abbe numbers were about a quarter too high, and absorption near the edge was often only half the measured."}, "notes": ["The onsets share the error of HSE06's gap. In our tests on 150 semiconductors to which it gave 1 to 4 eV, HSE06 missed the measured gap by 0.3 eV on average, and was up to about 1 eV too narrow in ionic ones.", "The remaining notes are on the crystal's structure and ground state.", "The gap in r²SCAN+rVV10 is typically 20 to 30% too narrow, by our tests."], "values": {"refractive_index_at_long_wavelengths": 2.26, "electronic_permittivity": 5.1, "refractive_index_at_589_nm": 2.43, "refractive_index_at_589_nm_by_polarisation": {"perpendicular to the bc plane": 2.4, "along c": 2.44, "along b": 2.47}, "birefringence_at_long_wavelengths": 0.049, "birefringence_at_589_nm": 0.075, "abbe_number": null, "onset_of_direct_absorption_at_1_per_μm_eV": 2.5, "onset_above_band_gap_eV": 0.07, "onset_of_direct_absorption_at_10_per_μm_eV": 3.02, "direct_absorption_at_589_nm_per_μm": 0, "efficiency_of_an_ideal_solar_cell_0.5_μm_thick_by_direct_absorption_percent": 12.4}, "structure": {"cell": {"a": 6.951, "b": 18.612, "c": 15.176, "beta": 107.34}, "sites": [["Cs", "4e", 0.0581, 0.1995, 0.4771], ["Cs", "4e", 0.2942, 0.5477, 0.6657], ["Sn", "4e", 0.3713, 0.675, 0.3294], ["S", "4e", 0.0042, 0.2189, 0.2273], ["S", "4e", 0.0107, 0.6713, 0.7609], ["S", "4e", 0.0363, 0.5242, 0.1936], ["S", "4e", 0.2061, 0.5492, 0.3242], ["S", "4e", 0.2131, 0.0384, 0.6357], ["S", "4e", 0.2593, 0.6425, 0.8693], ["S", "4e", 0.2562, 0.135, 0.0984], ["S", "4e", 0.2707, 0.0867, 0.9783], ["S", "4e", 0.3136, 0.6725, 0.4915], ["S", "4e", 0.3132, 0.5301, 0.0517], ["S", "4e", 0.3987, 0.1667, 0.9191], ["S", "4e", 0.4379, 0.6826, 0.1704], ["S", "4e", 0.4504, 0.0893, 0.3645], ["S", "4e", 0.4897, 0.6926, 0.8354]], "relaxed_in": "r²SCAN+rVV10", "starting_structure": "a calculated one from the Materials Project"}, "ground_state": {"method": "r²SCAN+rVV10", "program": "dft", "energy_above_hull_meV_per_atom": 0, "magnetic_order": "none"}, "notes_on_the_results": {"notes": ["Every transition is moved up by 0.65 eV, which makes the least direct gap 2.43 eV, as in HSE06. That is also its band gap.", "The transition across r²SCAN+rVV10's least direct gap, at Γ, is weak: its Kane energy 2|p|²/m is 0.11 eV, as a mean over polarisations. That is summed over the 2 transitions within about 0.03 eV of the lowest. The first transition at that point whose mean Kane energy is 1 eV or more lies 1.19 eV higher.", "Some polarisation reaches 1 per μm at 2.44 eV, and at 2.57 eV all of them do, a spread of 0.13 eV. The first polarisation lies at 5° from a and the last perpendicular to the ab plane, 88° apart.", "Up to 9 eV, the mean ε₂, smoothed by 0.1 eV, has a peak of 4.6 at 5.9 eV.", "The mean index rises by 0.2613 from 656 to 486 nm, for an Abbe number of 5.5, which doesn't count, since the crystal absorbs at or near those wavelengths.", "Sunlight (AM1.5G) offers 7.1 mA/cm² above the band gap of 2.43 eV, of which a film 500 nm thick on a mirror, with no reflection at its front, absorbs 6.4. With only the radiative loss of a perfect absorber with that gap, a film's efficiency would be 12.4%."]}, "run_times": {"this_property": ["HSE06 single point with band energies (68 atoms, 3 k-points, bands at 7 k-points): 86 s on 32 vCPUs (Intel Xeon).", "r²SCAN+rVV10 single point with independent-particle optics (68 atoms, 12 k-points, 6-point k-mesh for the optics, 563 bands, k·p interpolation between the k-points): 2.7 min on 16 vCPUs (Intel Xeon).", "r²SCAN+rVV10 single point with independent-particle optics (68 atoms, 12 k-points, 1 k-point for the optics, 121 empty bands): 2.0 min on 16 vCPUs (Intel Xeon).", "Together these used 2.0 vCPU-hours."]}}